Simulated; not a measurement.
{"formula": "Pt5Cu7", "space_group": "P2", "property": "relaxed structure and formation energy", "method": {"name": "r²SCAN", "program": "our DFT code", "known_error": "On alloys and other crystals with few anions or none in our tests, it missed measured formation enthalpies by 0.05 eV per atom and volumes by 1.5% on average. Its competing phases and elements may have used any of our builds. Put on one zero, their energies agreed within 0.13 meV per atom in nine of ten, but about one magnetic run in fifty ended in another state."}, "notes": ["A learned potential took the relaxation's first steps, and DFT finished it. No distortion of lower symmetry was looked for, except any that an order of spins or orbitals brings, so the crystal may be unstable against one.", "The values with spin–orbit coupling rest on a further run, with no atom moved. All the others leave it out. In our tests on six compounds, our DFT code and VASP differed by 0.01 eV per atom on average in the coupling's effect on the formation energy.", "The hull is built from a list of measured and predicted phases of these elements, in the same method. Most of those were relaxed by a learned potential and then loosely by DFT, which in a few left the potential's cell as it was.", "In our tests the cohesive energies of 22 transition metals missed by 0.4 eV per atom on average, and a compound carries its elements' errors in proportion.", "The states at the Fermi level are averaged over about 0.1 eV.", "A label such as Pt1 counts that element's sites, in the structure's order.", "The formation energy is relative to fcc Pt and fcc Cu."], "values": {"formation_energy_eV_per_atom": -0.153, "energy_above_hull_meV_per_atom": 22, "cohesive_energy_eV_per_atom": 4.79, "band_gap_eV": 0.0, "states_at_fermi_level_per_eV_per_atom": 0.39, "unenhanced_sommerfeld_coefficient_mJ_per_K2_per_mol_of_atoms": 0.92, "density_g_per_cm3": 14.82, "volume_Å3_per_atom": 13.26, "magnetic_order": "none", "formation_energy_with_spin_orbit_eV_per_atom": -0.143, "band_gap_with_spin_orbit_eV": 0.0, "states_at_fermi_level_with_spin_orbit_per_eV_per_atom": 0.42, "dimensions_of_bonding": 3, "is_polar": true, "nearest_neighbours_Å": {"Pt–Cu": 2.57, "Cu–Cu": 2.63}, "neighbours": {"Pt1, Pt2 and Pt3": "7 Cu at 2.63 to 2.67 Å and 5 Pt at 2.67 to 2.76 Å [cuboctahedron]", "Pt4": "9 Cu at 2.57 to 2.68 Å and 3 Pt (2 at 2.70 and 1 at 2.76 Å) [cuboctahedron]", "Pt5": "10 Cu at 2.58 to 2.74 Å and 2 Pt at 2.67 Å [cuboctahedron]", "Cu1 and Cu2": "6 Pt at 2.57 to 2.67 Å and 6 Cu at 2.63 to 2.68 Å [cuboctahedron]", "Cu3": "7 Pt at 2.64 to 2.74 Å and 5 Cu (3 at 2.68 and 2 at 2.70 Å) [cuboctahedron]", "Cu4": "5 Pt (1 at 2.58, 2 at 2.63 and 2 at 2.64 Å) and 7 Cu (2 at 2.64, 2 at 2.66 and 3 at 2.68 Å) [cuboctahedron]", "Cu5 and Cu6": "6 Cu at 2.63 to 2.73 Å and 6 Pt at 2.64 to 2.70 Å [cuboctahedron]", "Cu7": "4 Pt (2 at 2.60 and 2 at 2.63 Å) and 8 Cu (1 at 2.63, 5 at 2.64 and 2 at 2.68 Å) [cuboctahedron]"}, "lowest_mixture_of_other_formulas": [{"formula": "PtCu", "space_group": "R-3m", "share_of_atoms": 0.667, "formation_energy_eV_per_atom": -0.184, "structure_is_from": "the Materials Project"}, {"formula": "PtCu3", "space_group": "Pm-3m", "share_of_atoms": 0.333, "formation_energy_eV_per_atom": -0.158, "structure_is_from": "the Materials Project"}], "energy_above_that_mixture_meV_per_atom": 22}, "structure": {"cell": {"a": 4.569, "b": 8, "c": 4.634, "beta": 110.05}, "sites": [["Pt", "1a", 0, 0, 0], ["Pt", "1a", 0, 0.3426, 0], ["Pt", "1b", 0, 0.1714, 0.5], ["Pt", "1b", 0, 0.5169, 0.5], ["Pt", "1c", 0.5, 0.8272, 0], ["Cu", "1a", 0, 0.6709, 0], ["Cu", "1b", 0, 0.8382, 0.5], ["Cu", "1c", 0.5, 0.1694, 0], ["Cu", "1c", 0.5, 0.5047, 0], ["Cu", "1d", 0.5, 0.0008, 0.5], ["Cu", "1d", 0.5, 0.3426, 0.5], ["Cu", "1d", 0.5, 0.6727, 0.5]], "relaxed_in": "r²SCAN", "before_relaxation": {"source": "a calculated one from the Alexandria database", "space_group": "P2", "cell": {"a": 4.644, "b": 8.019, "c": 4.701, "beta": 110.17}, "sites": [["Pt", "1a", 0, 0, 0], ["Pt", "1a", 0, 0.3419, 0], ["Pt", "1b", 0, 0.1709, 0.5], ["Pt", "1b", 0, 0.5155, 0.5], ["Pt", "1c", 0.5, 0.8281, 0], ["Cu", "1a", 0, 0.6707, 0], ["Cu", "1b", 0, 0.8377, 0.5], ["Cu", "1c", 0.5, 0.169, 0], ["Cu", "1c", 0.5, 0.5038, 0], ["Cu", "1d", 0.5, 0.001, 0.5], ["Cu", "1d", 0.5, 0.3415, 0.5], ["Cu", "1d", 0.5, 0.672, 0.5]]}}, "notes_on_the_results": {"notes": ["Another structure of this formula, one from Alexandria in space group C222, lies 2 meV per atom above the crystal, which counts as a tie, and has nearly the same volume.", "No lower state came from starting with parallel spins."]}, "run_times": {"relaxation_and_ground_state": ["The learned potential PET-MAD, first guess at the structure, which DFT may not use (12 atoms): 10 s on 4 vCPUs (AMD EPYC).", "Our DFT code, r²SCAN single point, 2 runs (12 atoms): 35 s (224 k-points, light settings) and 62 s (60 k-points, spin-polarised) on 4 vCPUs (Intel Xeon).", "Our DFT code, r²SCAN single point, 3 runs (12 atoms): from 19 s to 41 s (both of those: 224 k-points, spin-polarised, light settings) on 16 vCPUs (Intel Xeon), summing to 89 s.", "Our DFT code, r²SCAN relaxation, 2 runs (12 atoms): 36 s (256 k-points, 5 steps) and 57 s (528 k-points, 4 steps) on 16 vCPUs (Intel Xeon).", "Our DFT code, r²SCAN single point with band energies (12 atoms, 288 k-points, bands at 414 k-points): 34 s on 16 vCPUs (AMD EPYC).", "Our DFT code, r²SCAN single point with density of states (12 atoms, 126 k-points, 1,008-point k-mesh for the density of states): 20 s on 16 vCPUs (AMD EPYC).", "Our DFT code, r²SCAN+SOC single point with density of states (12 atoms, 126 k-points, 1,008-point k-mesh for the density of states): 1.8 min on 16 vCPUs (Intel Xeon).", "Together these used 99 vCPU-minutes."]}}